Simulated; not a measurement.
{"formula": "Cs2PtSb2", "space_group": "Cmcm", "property": "effective masses", "method": {"name": "r²SCAN+rVV10 without spin–orbit coupling or phonons, as the bare bands' conductivity masses, averaged over each edge's carriers at 300 K", "program": "The DFT code and BoltzTraP2 26.3.1", "known_error": "In our tests against HSE06 with spin–orbit coupling, r²SCAN's mean masses were 8% off for the electrons of 12 semiconductors and 13% off for the holes of nine, which were mostly too light."}, "notes": ["A carrier's mass is the harmonic mean over directions.", "The distance to the next band is the least at one k-point, among the states within 0.1 eV of the edge.", "Spin–orbit coupling on its heavy atoms can change the masses markedly.", "Coordinates of k are in the reciprocal axes of the conventional cell.", "The remaining notes are on the crystal's structure and ground state.", "Without spin–orbit coupling, a narrow gap in r²SCAN+rVV10 of a compound of Sb, Te, Hg or Tl can be too wide as well as too narrow."], "structure": {"cell": {"a": 7.438, "b": 15.009, "c": 6.873}, "sites": [["Cs", "4c", 0, 0.1972, 0.25], ["Cs", "4c", 0, 0.6042, 0.25], ["Pt", "4a", 0, 0, 0], ["Sb", "8g", 0.1884, 0.9015, 0.25]], "relaxed_in": "r²SCAN+rVV10", "starting_structure": "a calculated one from the Materials Project"}, "values": {"electron_mass_mₑ": 0.61, "electron_masses_by_direction_mₑ": {"along a": 0.35, "along c": 0.8, "along b": 1.2}, "electron_density_of_states_mass_mₑ": 1.6, "effective_density_of_conduction_states_at_300_K_per_cm3": 4.9e+19, "conduction_bottom_at": "near k = (0.54, 0.02, 0.34)", "distance_to_the_next_conduction_band_eV": 0.11, "hole_mass_mₑ": 1.4, "hole_masses_by_direction_mₑ": {"along c": 1.0, "along a": 1.1, "along b": 6.9}, "hole_density_of_states_mass_mₑ": 6.2, "effective_density_of_valence_states_at_300_K_per_cm3": 3.9e+20, "valence_top_at": "near k = (0.47, 0, 0)", "distance_to_the_next_valence_band_eV": 0.0}, "ground_state": {"method": "r²SCAN+rVV10", "program": "dft", "energy_above_hull_meV_per_atom": 0, "magnetic_order": "none"}, "notes_on_the_results": {"notes": ["The valence band comes within 0.02 eV of its top at a point near k = (0.03, 0.06, 0.46) too.", "The interpolation failed our checks on a uniform k-mesh of 128 points, so these masses are from one of 420, with any finer points near the band edges."]}, "run_times": {"this_property": ["r²SCAN+rVV10 single point with band energies, 12 runs (10 atoms, 72 k-points): from 9 s (bands at 32 k-points) to 55 s (bands at 746 k-points) on 16 vCPUs (AMD EPYC), summing to 4.5 min.", "r²SCAN+rVV10 single point with band energies, 2 runs (10 atoms, 72 k-points, bands at 2 k-points): 12 to 13 s each on 4 vCPUs (AMD EPYC).", "BoltzTraP2, band interpolation and Boltzmann transport (10 atoms, 6 bands, 675 irreducible k-points): 19 s on 4 vCPUs (Intel Xeon).", "BoltzTraP2, band interpolation and Boltzmann transport (10 atoms, 6 bands, 1,997 irreducible k-points): 79 s on 32 vCPUs (AMD EPYC).", "Together these used 2.0 vCPU-hours."]}}